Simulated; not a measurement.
{"pair": "Na–P", "atomic_numbers": [11, 15], "series": ["Short-range repulsion between Na and another atom", "Short-range repulsion between P and another atom"], "about": "The energy of two neutral atoms as they're pushed together, over that of the separate atoms in the same method. It sets how an ion scatters and slows in plasma etching, sputtering and implantation. Each value is that of the lowest electronic state found with the nuclei at rest. A real collision can be too fast to stay in that state, and can eject electrons, and in a solid the neighbours change the last few eV.", "method": "All-electron calculations in PySCF, spin-unrestricted, with scalar relativity (spin-free X2C), Gaussian nuclei, density fitting and no spin–orbit coupling. The basis is Dyall's uncontracted all-electron triple-zeta one, to which we added even-tempered diffuse functions, and d and f functions in its gaps. It has no counterpoise correction. Of the functionals, r²SCAN is the main one, and only ωB97M-V has a term for dispersion.", "search": "At each distance r²SCAN searched the spins and the numbers of filled σ, π, δ and φ orbitals, in the like double-zeta basis, with real orbitals and the symmetry C2v. It moved one electron at a time, tried the neighbouring distances' configurations and orbitals, and tried opposite spins on the two atoms. The other methods ranked up to twelve of its configurations within 2 eV of its lowest, in that basis. Its own lowest few and each of theirs were then run in the triple-zeta basis, where each method gives its lowest. They all start from r²SCAN's orbitals, so they can miss a state that it puts higher or lacks, as where Hartree–Fock would part the two spins further, or slide into another of the same symmetry. No solution's stability was tested, so one may be a saddle point, and too high. For each free atom, up to eight within 2 eV were run in every method. A d-block atom was also run from every high-spin filling of its s and d orbitals, and of their hybrids. Under about 100 eV, Hartree–Fock then made a like search of its own for the pair, and gives the lower of its two results. MP2 and CCSD(T) weren't run on that search's states.", "correlated_methods": "CCSD(T) is unrestricted MP2 in the triple-zeta basis, plus the difference between CCSD(T) and MP2 in the double-zeta one, without its highest empty orbitals. For the pair it's the lowest over the configurations that are lowest in r²SCAN, ωB97M-V or MP2. A run with an amplitude over 0.6 has broken down, and isn't counted, for the pair or for an atom. CCSD(T) also needs the same Hartree–Fock determinant in both bases. So under 100 eV it isn't given where a jump in the difference between their MP2 correlation energies suggests otherwise, as at about 0.2% of points. MP2 and CCSD(T) correlate all 26 electrons.", "formulas": "ZBL, Kr–C and Molière aren't calculations of this pair. They're the general screened Coulomb formulas that simulators of sputtering and implantation use, with the last two on Firsov's screening length, as in SDTrimSP's manual (Mutzke et al., report IPP 2019-02).", "numerical_checks": "A sample of 89 pairs was searched again, about twice as widely. Atoms with open d shells are the hardest to search, and there is one such atom in 39 of those pairs, and two in 14. Of the sample's 1845 distances, the second search was over 0.05 eV lower at 5 (at worst by 0.08 eV, for Mg–La at 2.2 Å, or 4% of its energy of 2.11 eV), and the first at 4 (at worst by 0.12 eV, for Br–Zr at 2 Å, or 7.1% of its energy of -1.67 eV). At 24 test geometries of 12 pairs, a much finer grid, exact integrals on the same density, and dropping fewer nearly dependent functions each moved r²SCAN's repulsion by at most 0.004 eV, and at most 0.7%.", "lab_check": "This sort of pair hasn't been checked against measurements, which we have only for pairs of noble gases. Pairs of noble gases missed our check against 26 curves of 14 pairs, which were fitted to the scattering of fast beams between 1954 and 1974, and mostly come from one review (Leonas, Sov. Phys. Usp. 15, 266 (1973)). At the middles of those curves, from 0.4 to 78 eV, r²SCAN's closest approach is off by a mean 5.4% (the mark was 5%, the signed mean is +3.7% and the worst 13%), CCSD(T)'s by 5.4% and the ZBL formula's by 9.7%. In its changes between pairs, of a mean 0.61 Å, r²SCAN is off by 21% (the mark was a third), with the right sign in 219 of the 222 over 0.1 Å.", "free_atoms_in_r²SCAN": {"Na": {"spin": 1, "highest_filled_level_eV": -3.11}, "P": {"spin": 3, "highest_filled_level_eV": -6.68}}, "energies_eV": [{"distance_Å": 0.1, "r²SCAN": 12194.7, "LDA": 12182.4, "PBE0": 12194.0, "ωB97M-V": 12197.3, "Hartree–Fock": 12207.4, "MP2": 12196.6, "CCSD(T)": 12198.2, "ZBL": 11700.2, "Kr–C": 12155.4, "Molière": 11604.2}, {"distance_Å": 0.125, "r²SCAN": 8563.0, "LDA": 8550.2, "PBE0": 8562.0, "ωB97M-V": 8565.1, "Hartree–Fock": 8575.1, "MP2": 8565.0, "CCSD(T)": 8566.4, "ZBL": 8138.1, "Kr–C": 8483.0, "Molière": 8114.3}, {"distance_Å": 0.15, "r²SCAN": 6321.3, "LDA": 6308.8, "PBE0": 6320.3, "ωB97M-V": 6323.0, "Hartree–Fock": 6332.3, "MP2": 6323.4, "CCSD(T)": 6324.4, "ZBL": 5941.2, "Kr–C": 6221.9, "Molière": 5959.9}, {"distance_Å": 0.2, "r²SCAN": 3740.8, "LDA": 3730.2, "PBE0": 3739.7, "ωB97M-V": 3741.9, "Hartree–Fock": 3749.5, "MP2": 3742.6, "CCSD(T)": 3743.2, "ZBL": 3476.9, "Kr–C": 3691.3, "Molière": 3549.7}, {"distance_Å": 0.25, "r²SCAN": 2358.0, "LDA": 2349.3, "PBE0": 2356.8, "ωB97M-V": 2358.5, "Hartree–Fock": 2364.0, "MP2": 2358.6, "CCSD(T)": 2358.9, "ZBL": 2206.4, "Kr–C": 2384.7, "Molière": 2313.4}, {"distance_Å": 0.3, "r²SCAN": 1564.6, "LDA": 1557.2, "PBE0": 1563.5, "ωB97M-V": 1564.7, "Hartree–Fock": 1569.1, "MP2": 1564.6, "CCSD(T)": 1564.7, "ZBL": 1477.8, "Kr–C": 1628.2, "Molière": 1604.1}, {"distance_Å": 0.35, "r²SCAN": 1090.0, "LDA": 1083.5, "PBE0": 1089.0, "ωB97M-V": 1090.1, "Hartree–Fock": 1093.8, "MP2": 1090.1, "CCSD(T)": 1089.9, "ZBL": 1029.6, "Kr–C": 1155.7, "Molière": 1163.4}, {"distance_Å": 0.4, "r²SCAN": 794.9, "LDA": 789.0, "PBE0": 793.9, "ωB97M-V": 795.0, "Hartree–Fock": 798.3, "MP2": 795.0, "CCSD(T)": 795.1, "ZBL": 739.8, "Kr–C": 844.4, "Molière": 872.6}, {"distance_Å": 0.45, "r²SCAN": 605.0, "LDA": 599.5, "PBE0": 604.0, "ωB97M-V": 605.0, "Hartree–Fock": 608.3, "MP2": 605.2, "CCSD(T)": 605.3, "ZBL": 544.9, "Kr–C": 631.0, "Molière": 671.4}, {"distance_Å": 0.5, "r²SCAN": 476.0, "LDA": 471.1, "PBE0": 475.4, "ωB97M-V": 476.1, "Hartree–Fock": 480.3, "MP2": 476.9, "CCSD(T)": 476.9, "ZBL": 409.7, "Kr–C": 480.3, "Molière": 526.8}, {"distance_Å": 0.6, "r²SCAN": 278.8, "LDA": 275.1, "PBE0": 278.2, "ωB97M-V": 278.3, "Hartree–Fock": 281.7, "MP2": 278.8, "CCSD(T)": 278.8, "ZBL": 243.4, "Kr–C": 290.8, "Molière": 338.4}, {"distance_Å": 0.7, "r²SCAN": 161.2, "LDA": 158.5, "PBE0": 160.9, "ωB97M-V": 160.8, "Hartree–Fock": 163.3, "MP2": 161.1, "CCSD(T)": 161.0, "ZBL": 152.1, "Kr–C": 184.4, "Molière": 226.0}, {"distance_Å": 0.8, "r²SCAN": 96.99, "LDA": 94.91, "PBE0": 96.87, "ωB97M-V": 96.69, "Hartree–Fock": 98.91, "MP2": 96.97, "CCSD(T)": 96.85, "ZBL": 98.76, "Kr–C": 121.3, "Molière": 155.0}, {"distance_Å": 0.9, "r²SCAN": 61.05, "LDA": 59.31, "PBE0": 61.02, "ωB97M-V": 60.77, "Hartree–Fock": 62.93, "MP2": 61.14, "CCSD(T)": 61.0, "ZBL": 66.03, "Kr–C": 82.08, "Molière": 108.2}, {"distance_Å": 1.0, "r²SCAN": 40.13, "LDA": 38.59, "PBE0": 40.12, "ωB97M-V": 39.82, "Hartree–Fock": 42.01, "MP2": 40.28, "CCSD(T)": 40.14, "ZBL": 45.2, "Kr–C": 56.88, "Molière": 76.65}, {"distance_Å": 1.1, "r²SCAN": 27.41, "LDA": 26.02, "PBE0": 27.4, "ωB97M-V": 27.06, "Hartree–Fock": 29.29, "MP2": 27.6, "CCSD(T)": 27.45, "ZBL": 31.54, "Kr–C": 40.16, "Molière": 54.86}, {"distance_Å": 1.2, "r²SCAN": 19.33, "LDA": 18.05, "PBE0": 19.31, "ωB97M-V": 18.94, "Hartree–Fock": 21.2, "MP2": 19.54, "CCSD(T)": 19.39, "ZBL": 22.37, "Kr–C": 28.8, "Molière": 39.6}, {"distance_Å": 1.3, "r²SCAN": 13.97, "LDA": 12.79, "PBE0": 13.93, "ωB97M-V": 13.54, "Hartree–Fock": 15.8, "MP2": 14.17, "CCSD(T)": 14.02, "ZBL": 16.1, "Kr–C": 20.92, "Molière": 28.79}, {"distance_Å": 1.4, "r²SCAN": 10.26, "LDA": 9.157, "PBE0": 10.2, "ωB97M-V": 9.79, "Hartree–Fock": 12.03, "MP2": 10.45, "CCSD(T)": 10.27, "ZBL": 11.73, "Kr–C": 15.35, "Molière": 21.06}, {"distance_Å": 1.5, "r²SCAN": 7.605, "LDA": 6.575, "PBE0": 7.538, "ωB97M-V": 7.108, "Hartree–Fock": 9.315, "MP2": 7.773, "CCSD(T)": 7.573, "ZBL": 8.653, "Kr–C": 11.36, "Molière": 15.49}, {"distance_Å": 1.6, "r²SCAN": 5.49, "LDA": 4.714, "PBE0": 5.477, "ωB97M-V": 5.159, "Hartree–Fock": 6.972, "MP2": 5.819, "CCSD(T)": 5.589, "ZBL": 6.451, "Kr–C": 8.47, "Molière": 11.44}, {"distance_Å": 1.8, "r²SCAN": 2.258, "LDA": 1.685, "PBE0": 2.272, "ωB97M-V": 2.173, "Hartree–Fock": 3.575, "MP2": 2.579, "CCSD(T)": 2.483, "ZBL": 3.694, "Kr–C": 4.786, "Molière": 6.309}, {"distance_Å": 2.0, "r²SCAN": 0.494, "LDA": -0.086, "PBE0": 0.463, "ωB97M-V": 0.347, "Hartree–Fock": 1.699, "MP2": 0.734, "CCSD(T)": 0.634, "ZBL": 2.191, "Kr–C": 2.751, "Molière": 3.524}, {"distance_Å": 2.2, "r²SCAN": -0.663, "LDA": -1.129, "PBE0": -0.676, "ωB97M-V": -0.783, "Hartree–Fock": 0.507, "MP2": -0.396, "CCSD(T)": -0.499, "ZBL": 1.34, "Kr–C": 1.602, "Molière": 1.988}, {"distance_Å": 2.4, "r²SCAN": -1.195, "LDA": -1.58, "PBE0": -1.187, "ωB97M-V": -1.282, "Hartree–Fock": -0.08, "MP2": -0.9, "CCSD(T)": -1.005, "ZBL": 0.841, "Kr–C": 0.942, "Molière": 1.131}], "closest_approach": {"about": "The turning point of a head-on collision with that energy in the centre-of-mass frame, by interpolating each method's energies.", "values": [{"energy_eV": 1, "distance_Å": {"r²SCAN": 1.933, "LDA": 1.865, "PBE0": 1.93, "ωB97M-V": 1.917, "Hartree–Fock": 2.104, "MP2": 1.964, "CCSD(T)": 1.952, "ZBL": 2.325, "Kr–C": 2.377, "Molière": 2.444}, "formulas'_errors_in_%_of_r²SCAN's_distance": {"ZBL": 20.3, "Kr–C": 23.0, "Molière": 26.5}, "of_the_methods_but_Hartree–Fock": {"spread_in_%_of_r²SCAN's_distance": 5.1, "against_ZBL": "all stop the atoms closer together"}}, {"energy_eV": 3, "distance_Å": {"r²SCAN": 1.743, "LDA": 1.702, "PBE0": 1.744, "ωB97M-V": 1.735, "Hartree–Fock": 1.851, "MP2": 1.767, "CCSD(T)": 1.759, "ZBL": 1.878, "Kr–C": 1.968, "Molière": 2.056}, "formulas'_errors_in_%_of_r²SCAN's_distance": {"ZBL": 7.8, "Kr–C": 12.9, "Molière": 18.0}, "of_the_methods_but_Hartree–Fock": {"spread_in_%_of_r²SCAN's_distance": 3.7, "against_ZBL": "all stop the atoms closer together"}}, {"energy_eV": 10, "distance_Å": {"r²SCAN": 1.408, "LDA": 1.373, "PBE0": 1.407, "ωB97M-V": 1.393, "Hartree–Fock": 1.473, "MP2": 1.415, "CCSD(T)": 1.409, "ZBL": 1.452, "Kr–C": 1.543, "Molière": 1.645}, "formulas'_errors_in_%_of_r²SCAN's_distance": {"ZBL": 3.1, "Kr–C": 9.6, "Molière": 16.8}, "of_the_methods_but_Hartree–Fock": {"spread_in_%_of_r²SCAN's_distance": 2.9, "against_ZBL": "all stop the atoms closer together"}}, {"energy_eV": 30, "distance_Å": {"r²SCAN": 1.075, "LDA": 1.063, "PBE0": 1.075, "ωB97M-V": 1.072, "Hartree–Fock": 1.093, "MP2": 1.077, "CCSD(T)": 1.076, "ZBL": 1.114, "Kr–C": 1.188, "Molière": 1.287}, "formulas'_errors_in_%_of_r²SCAN's_distance": {"ZBL": 3.6, "Kr–C": 10.4, "Molière": 19.7}, "of_the_methods_but_Hartree–Fock": {"spread_in_%_of_r²SCAN's_distance": 1.3, "against_ZBL": "all stop the atoms closer together"}}, {"energy_eV": 100, "distance_Å": {"r²SCAN": 0.794, "LDA": 0.789, "PBE0": 0.793, "ωB97M-V": 0.793, "Hartree–Fock": 0.798, "MP2": 0.794, "CCSD(T)": 0.793, "ZBL": 0.797, "Kr–C": 0.849, "Molière": 0.923}, "formulas'_errors_in_%_of_r²SCAN's_distance": {"ZBL": 0.4, "Kr–C": 6.9, "Molière": 16.2}, "of_the_methods_but_Hartree–Fock": {"spread_in_%_of_r²SCAN's_distance": 0.5, "against_ZBL": "all stop the atoms closer together"}}, {"energy_eV": 300, "distance_Å": {"r²SCAN": 0.586, "LDA": 0.584, "PBE0": 0.586, "ωB97M-V": 0.586, "Hartree–Fock": 0.588, "MP2": 0.586, "CCSD(T)": 0.586, "ZBL": 0.558, "Kr–C": 0.593, "Molière": 0.629}, "formulas'_errors_in_%_of_r²SCAN's_distance": {"ZBL": -4.8, "Kr–C": 1.2, "Molière": 7.3}, "of_the_methods_but_Hartree–Fock": {"spread_in_%_of_r²SCAN's_distance": 0.4, "against_ZBL": "all stop the atoms farther apart"}}, {"energy_eV": 1000, "distance_Å": {"r²SCAN": 0.363, "LDA": 0.362, "PBE0": 0.3628, "ωB97M-V": 0.363, "Hartree–Fock": 0.3635, "MP2": 0.363, "CCSD(T)": 0.363, "ZBL": 0.3542, "Kr–C": 0.3725, "Molière": 0.3757}, "formulas'_errors_in_%_of_r²SCAN's_distance": {"ZBL": -2.4, "Kr–C": 2.6, "Molière": 3.5}, "of_the_methods_but_Hartree–Fock": {"spread_in_%_of_r²SCAN's_distance": 0.3, "against_ZBL": "all stop the atoms farther apart"}}, {"energy_eV": 3000, "distance_Å": {"r²SCAN": 0.2232, "LDA": 0.2228, "PBE0": 0.2231, "ωB97M-V": 0.2232, "Hartree–Fock": 0.2234, "MP2": 0.2232, "CCSD(T)": 0.2232, "ZBL": 0.2154, "Kr–C": 0.2228, "Molière": 0.2186}, "formulas'_errors_in_%_of_r²SCAN's_distance": {"ZBL": -3.5, "Kr–C": -0.2, "Molière": -2.0}, "of_the_methods_but_Hartree–Fock": {"spread_in_%_of_r²SCAN's_distance": 0.2, "against_ZBL": "all stop the atoms farther apart"}}]}, "momentum_transfer_cross_section": {"about": "The classical scattering integral of 1 − cos θ over the impact area, at that energy in the centre-of-mass frame, by our own quadrature. A calculated curve counts only where it's positive, so the pair's attraction is left out. The nuclear stopping is the energy that the moving atom loses to one at rest, integrated over the impact area, and so is that area times half its loss in a head-on collision. It's for the elements' mean masses, and leaves out electronic stopping.", "values": [{"energy_eV": 100, "area_Å²": {"r²SCAN": 2.4, "LDA": 2.36, "PBE0": 2.4, "ωB97M-V": 2.39, "Hartree–Fock": 2.43, "MP2": 2.4, "CCSD(T)": 2.39, "ZBL": 2.48, "Kr–C": 2.82, "Molière": 3.35}, "formulas'_errors_in_%_of_r²SCAN's_area": {"ZBL": 3.7, "Kr–C": 17.8, "Molière": 39.8}, "nuclear_stopping": {"Na on P": {"energy_in_the_laboratory_eV": 174, "eV_Å²": {"r²SCAN": 204.0, "ZBL": 212.0}}, "P on Na": {"energy_in_the_laboratory_eV": 235, "eV_Å²": {"r²SCAN": 275.0, "ZBL": 285.0}}}}, {"energy_eV": 300, "area_Å²": {"r²SCAN": 1.34, "LDA": 1.33, "PBE0": 1.34, "ωB97M-V": 1.34, "Hartree–Fock": 1.35, "MP2": 1.34, "CCSD(T)": 1.34, "ZBL": 1.27, "Kr–C": 1.44, "Molière": 1.67}, "formulas'_errors_in_%_of_r²SCAN's_area": {"ZBL": -4.9, "Kr–C": 7.7, "Molière": 24.9}, "nuclear_stopping": {"Na on P": {"energy_in_the_laboratory_eV": 523, "eV_Å²": {"r²SCAN": 343.0, "ZBL": 326.0}}, "P on Na": {"energy_in_the_laboratory_eV": 704, "eV_Å²": {"r²SCAN": 462.0, "ZBL": 439.0}}}}, {"energy_eV": 1000, "area_Å²": {"r²SCAN": 0.592, "LDA": 0.588, "PBE0": 0.592, "ωB97M-V": 0.592, "Hartree–Fock": 0.595, "MP2": 0.593, "CCSD(T)": 0.593, "ZBL": 0.546, "Kr–C": 0.611, "Molière": 0.652}, "formulas'_errors_in_%_of_r²SCAN's_area": {"ZBL": -7.9, "Kr–C": 3.1, "Molière": 10.1}, "nuclear_stopping": {"Na on P": {"energy_in_the_laboratory_eV": 1742, "eV_Å²": {"r²SCAN": 505.0, "ZBL": 465.0}}, "P on Na": {"energy_in_the_laboratory_eV": 2347, "eV_Å²": {"r²SCAN": 680.0, "ZBL": 626.0}}}}, {"energy_eV": 3000, "area_Å²": {"r²SCAN": 0.234, "LDA": 0.233, "PBE0": 0.234, "ωB97M-V": 0.234, "Hartree–Fock": 0.234, "MP2": 0.234, "CCSD(T)": 0.234, "ZBL": 0.22, "Kr–C": 0.239, "Molière": 0.237}, "formulas'_errors_in_%_of_r²SCAN's_area": {"ZBL": -6.0, "Kr–C": 2.4, "Molière": 1.5}, "nuclear_stopping": {"Na on P": {"energy_in_the_laboratory_eV": 5227, "eV_Å²": {"r²SCAN": 598.0, "ZBL": 562.0}}, "P on Na": {"energy_in_the_laboratory_eV": 7042, "eV_Å²": {"r²SCAN": 805.0, "ZBL": 757.0}}}}]}, "electronic_states": {"about": "In r²SCAN. The screening is the energy as a share of the bare nuclei's repulsion. The spin is the excess of electrons with one spin over those with the other, or 2S. Where S² is well over S(S + 1), the determinant mixes several spin states, and its spin needn't be the true ground state's. Other methods' spins are given where their lowest configuration's differs. A dipole is positive if the second atom's end is. The next configuration's energy is over the lowest's, and is given only where one that was run lies within 1 eV. It has to differ in its numbers of σ, π, δ or φ electrons, or of doubly filled orbitals.", "values": [{"distance_Å": 0.1, "screening": 0.513, "electrons": "13 σ, 12 π, 1 δ", "spin": 2, "S²": 2.0, "highest_filled_level_eV": -2.67, "dipole_D": 2.95, "starts_tried": 16}, {"distance_Å": 0.125, "screening": 0.451, "electrons": "13 σ, 12 π, 1 δ", "spin": 2, "S²": 2.0, "highest_filled_level_eV": -1.83, "dipole_D": 2.35, "starts_tried": 17}, {"distance_Å": 0.15, "screening": 0.399, "electrons": "13 σ, 12 π, 1 δ", "spin": 2, "S²": 2.0, "highest_filled_level_eV": -1.52, "dipole_D": 1.91, "spin_in_other_methods": {"LDA": 0, "PBE0": 0, "ωB97M-V": 0, "Hartree–Fock": 0, "MP2": 0, "CCSD(T)": 0}, "next_configuration_eV": 0.3, "starts_tried": 10}, {"distance_Å": 0.2, "screening": 0.315, "electrons": "14 σ, 12 π", "spin": 0, "S²": 0.0, "highest_filled_level_eV": -3.89, "dipole_D": 3.25, "next_configuration_eV": 0.23, "starts_tried": 9}, {"distance_Å": 0.25, "screening": 0.248, "electrons": "14 σ, 12 π", "spin": 0, "S²": 0.0, "highest_filled_level_eV": -4.25, "dipole_D": 3.35, "next_configuration_eV": 0.18, "starts_tried": 9}, {"distance_Å": 0.3, "screening": 0.198, "electrons": "14 σ, 12 π", "spin": 0, "S²": 0.0, "highest_filled_level_eV": -4.52, "dipole_D": 3.29, "next_configuration_eV": 0.11, "starts_tried": 12}, {"distance_Å": 0.35, "screening": 0.161, "electrons": "14 σ, 12 π", "spin": 0, "S²": 0.5, "highest_filled_level_eV": -4.55, "dipole_D": 1.71, "next_configuration_eV": 0.42, "starts_tried": 10}, {"distance_Å": 0.4, "screening": 0.134, "electrons": "14 σ, 12 π", "spin": 0, "S²": 0.83, "highest_filled_level_eV": -4.83, "dipole_D": 0.3, "starts_tried": 11}, {"distance_Å": 0.45, "screening": 0.115, "electrons": "14 σ, 12 π", "spin": 0, "S²": 0.94, "highest_filled_level_eV": -5.35, "dipole_D": -0.19, "spin_in_other_methods": {"LDA": 2}, "starts_tried": 11}, {"distance_Å": 0.5, "screening": 0.1, "electrons": "14 σ, 12 π", "spin": 2, "S²": 2.01, "highest_filled_level_eV": -5.45, "dipole_D": -1.27, "starts_tried": 8}, {"distance_Å": 0.6, "screening": 0.0704, "electrons": "14 σ, 12 π", "spin": 0, "S²": 0.0, "highest_filled_level_eV": -5.69, "dipole_D": -3.42, "starts_tried": 8}, {"distance_Å": 0.7, "screening": 0.0475, "electrons": "14 σ, 12 π", "spin": 0, "S²": 0.0, "highest_filled_level_eV": -5.19, "dipole_D": -4.1, "next_configuration_eV": 0.84, "starts_tried": 8}, {"distance_Å": 0.8, "screening": 0.0327, "electrons": "14 σ, 12 π", "spin": 0, "S²": 0.0, "highest_filled_level_eV": -4.94, "dipole_D": -4.59, "next_configuration_eV": 0.63, "starts_tried": 7}, {"distance_Å": 0.9, "screening": 0.0231, "electrons": "14 σ, 12 π", "spin": 0, "S²": 0.0, "highest_filled_level_eV": -4.8, "dipole_D": -4.95, "next_configuration_eV": 0.68, "starts_tried": 7}, {"distance_Å": 1.0, "screening": 0.0169, "electrons": "14 σ, 12 π", "spin": 0, "S²": 0.0, "highest_filled_level_eV": -4.71, "dipole_D": -5.17, "next_configuration_eV": 0.81, "starts_tried": 7}, {"distance_Å": 1.1, "screening": 0.0127, "electrons": "14 σ, 12 π", "spin": 0, "S²": 0.0, "highest_filled_level_eV": -4.66, "dipole_D": -5.28, "next_configuration_eV": 0.93, "starts_tried": 7}, {"distance_Å": 1.2, "screening": 0.00976, "electrons": "14 σ, 12 π", "spin": 0, "S²": 0.0, "highest_filled_level_eV": -4.62, "dipole_D": -5.32, "next_configuration_eV": 0.96, "starts_tried": 7}, {"distance_Å": 1.3, "screening": 0.00764, "electrons": "14 σ, 12 π", "spin": 0, "S²": 0.0, "highest_filled_level_eV": -4.57, "dipole_D": -5.31, "next_configuration_eV": 0.86, "starts_tried": 7}, {"distance_Å": 1.4, "screening": 0.00604, "electrons": "14 σ, 12 π", "spin": 0, "S²": 0.0, "highest_filled_level_eV": -4.51, "dipole_D": -5.31, "next_configuration_eV": 0.62, "starts_tried": 7}, {"distance_Å": 1.5, "screening": 0.0048, "electrons": "14 σ, 12 π", "spin": 0, "S²": 0.0, "highest_filled_level_eV": -4.44, "dipole_D": -5.33, "next_configuration_eV": 0.25, "starts_tried": 10}, {"distance_Å": 1.6, "screening": 0.0037, "electrons": "15 σ, 11 π", "spin": 2, "S²": 2.01, "highest_filled_level_eV": -4.21, "dipole_D": -5.04, "spin_in_other_methods": {"LDA": 0, "ωB97M-V": 0, "MP2": 0, "CCSD(T)": 0}, "next_configuration_eV": 0.18, "starts_tried": 13}, {"distance_Å": 1.8, "screening": 0.00171, "electrons": "15 σ, 11 π", "spin": 2, "S²": 2.01, "highest_filled_level_eV": -3.83, "dipole_D": -5.88, "next_configuration_eV": 0.49, "starts_tried": 15}, {"distance_Å": 2.0, "screening": 0.000416, "electrons": "15 σ, 11 π", "spin": 2, "S²": 2.01, "highest_filled_level_eV": -3.58, "dipole_D": -6.49, "next_configuration_eV": 0.01, "starts_tried": 16}, {"distance_Å": 2.2, "screening": -0.000614, "electrons": "16 σ, 10 π", "spin": 2, "S²": 2.02, "highest_filled_level_eV": -3.83, "dipole_D": -6.34, "next_configuration_eV": 0.31, "starts_tried": 16}, {"distance_Å": 2.4, "screening": -0.00121, "electrons": "16 σ, 10 π", "spin": 2, "S²": 2.02, "highest_filled_level_eV": -3.84, "dipole_D": -6.8, "next_configuration_eV": 0.51, "starts_tried": 16}]}, "convergence_with_the_basis": [{"distance_Å": 0.2, "r²SCAN_eV": {"double_zeta": 3766.1, "triple_zeta": 3740.8, "quadruple_zeta": 3739.6}, "triple_over_quadruple_in_%": 0.0}, {"distance_Å": 0.6, "r²SCAN_eV": {"double_zeta": 280.3, "triple_zeta": 278.8, "quadruple_zeta": 278.7}, "triple_over_quadruple_in_%": 0.0}, {"distance_Å": 1.1, "r²SCAN_eV": {"double_zeta": 27.7, "triple_zeta": 27.41, "quadruple_zeta": 27.38}, "triple_over_quadruple_in_%": 0.1}, {"distance_Å": 1.8, "r²SCAN_eV": {"double_zeta": 2.308, "triple_zeta": 2.258, "quadruple_zeta": 2.246}, "triple_over_quadruple_in_%": 0.5}], "against_VASP": {"about": "How close VASP's PAW files can come. These are other runs than those above: r²SCAN without spin and with Fermi smearing of 0.3 eV, for the pair and its atoms, so that both codes treat spin and occupations alike. The values are free energies. VASP had its PBE-made files, a cubic box of 11 Å and the stated cutoff. Its error is against PySCF with all electrons, and includes those of its frozen cores, its overlapping spheres, its cutoff and its box, and that of PySCF's basis. The box's reached 3.5% in tests with Cs, at 3 eV. VASP's error is given as a percentage only where the all-electron repulsion is over 3 eV. A null is a run that didn't converge or finish, as VASP's may not where its spheres overlap far.", "values": [{"distance_Å": 0.6, "all_electrons_eV": 277.6, "VASP_eV": {"Na and P at 400 eV": 54.14, "Na_pv and P at 400 eV": 152.6, "Na_sv_GW and P_h at 900 eV": 192.6}, "error_in_%": {"Na and P at 400 eV": -80.5, "Na_pv and P at 400 eV": -45.0, "Na_sv_GW and P_h at 900 eV": -30.6}}, {"distance_Å": 0.7, "all_electrons_eV": 160.0, "VASP_eV": {"Na and P at 400 eV": 42.77, "Na_pv and P at 400 eV": 92.9, "Na_sv_GW and P_h at 900 eV": 118.3}, "error_in_%": {"Na and P at 400 eV": -73.3, "Na_pv and P at 400 eV": -41.9, "Na_sv_GW and P_h at 900 eV": -26.0}}, {"distance_Å": 0.8, "all_electrons_eV": 95.72, "VASP_eV": {"Na and P at 400 eV": 35.7, "Na_pv and P at 400 eV": 59.82, "Na_sv_GW and P_h at 900 eV": 76.44}, "error_in_%": {"Na and P at 400 eV": -62.7, "Na_pv and P at 400 eV": -37.5, "Na_sv_GW and P_h at 900 eV": -20.1}}, {"distance_Å": 0.9, "all_electrons_eV": 59.78, "VASP_eV": {"Na and P at 400 eV": 30.26, "Na_pv and P at 400 eV": 41.09, "Na_sv_GW and P_h at 900 eV": 51.66}, "error_in_%": {"Na and P at 400 eV": -49.4, "Na_pv and P at 400 eV": -31.3, "Na_sv_GW and P_h at 900 eV": -13.6}}, {"distance_Å": 1.0, "all_electrons_eV": 38.87, "VASP_eV": {"Na and P at 400 eV": 25.16, "Na_pv and P at 400 eV": 29.82, "Na_sv_GW and P_h at 900 eV": 36.04}, "error_in_%": {"Na and P at 400 eV": -35.3, "Na_pv and P at 400 eV": -23.3, "Na_sv_GW and P_h at 900 eV": -7.3}}, {"distance_Å": 1.1, "all_electrons_eV": 26.17, "VASP_eV": {"Na and P at 400 eV": 20.29, "Na_pv and P at 400 eV": 22.33, "Na_sv_GW and P_h at 900 eV": 25.6}, "error_in_%": {"Na and P at 400 eV": -22.5, "Na_pv and P at 400 eV": -14.7, "Na_sv_GW and P_h at 900 eV": -2.1}}, {"distance_Å": 1.2, "all_electrons_eV": 18.1, "VASP_eV": {"Na and P at 400 eV": 15.9, "Na_pv and P at 400 eV": 16.81, "Na_sv_GW and P_h at 900 eV": 18.3}, "error_in_%": {"Na and P at 400 eV": -12.1, "Na_pv and P at 400 eV": -7.1, "Na_sv_GW and P_h at 900 eV": 1.1}}, {"distance_Å": 1.3, "all_electrons_eV": 12.73, "VASP_eV": {"Na and P at 400 eV": 12.14, "Na_pv and P at 400 eV": 12.5, "Na_sv_GW and P_h at 900 eV": 13.06}, "error_in_%": {"Na and P at 400 eV": -4.6, "Na_pv and P at 400 eV": -1.8, "Na_sv_GW and P_h at 900 eV": 2.6}}, {"distance_Å": 1.4, "all_electrons_eV": 8.986, "VASP_eV": {"Na and P at 400 eV": 9.015, "Na_pv and P at 400 eV": 9.06, "Na_sv_GW and P_h at 900 eV": 9.263}, "error_in_%": {"Na and P at 400 eV": 0.3, "Na_pv and P at 400 eV": 0.8, "Na_sv_GW and P_h at 900 eV": 3.1}}, {"distance_Å": 1.5, "all_electrons_eV": 6.26, "VASP_eV": {"Na and P at 400 eV": 6.462, "Na_pv and P at 400 eV": 6.357, "Na_sv_GW and P_h at 900 eV": 6.476}, "error_in_%": {"Na and P at 400 eV": 3.2, "Na_pv and P at 400 eV": 1.5, "Na_sv_GW and P_h at 900 eV": 3.5}}, {"distance_Å": 1.6, "all_electrons_eV": 4.184, "VASP_eV": {"Na and P at 400 eV": 4.383, "Na_pv and P at 400 eV": 4.236, "Na_sv_GW and P_h at 900 eV": 4.367}, "error_in_%": {"Na and P at 400 eV": 4.8, "Na_pv and P at 400 eV": 1.3, "Na_sv_GW and P_h at 900 eV": 4.4}}, {"distance_Å": 1.8, "all_electrons_eV": 1.233, "VASP_eV": {"Na and P at 400 eV": 1.319, "Na_pv and P at 400 eV": 1.257, "Na_sv_GW and P_h at 900 eV": 1.379}}]}, "run_times": ["a free atom's levels in PySCF, in r²SCAN and then Hartree–Fock, to choose its frozen core, 2 runs (1 atoms): 3 s each on 16 vCPUs (AMD EPYC).", "all-electron runs of a free atom in PySCF: a search of its configurations in r²SCAN, and then LDA, PBE0, ωB97M-V, Hartree–Fock, MP2 and CCSD(T), 2 runs (1 atoms): 8 to 11 s each on 16 vCPUs (AMD EPYC).", "all-electron runs of the pair at each distance in PySCF: a search of its configurations in r²SCAN, and then LDA, PBE0, ωB97M-V, Hartree–Fock, MP2 and CCSD(T) (2 atoms): 1,016 s on 16 vCPUs (AMD EPYC).", "a search of the pair's configurations, in all-electron Hartree–Fock in PySCF (2 atoms): 79 s on 16 vCPUs (AMD EPYC).", "all-electron r²SCAN single points without spin in PySCF, of the pair and its atoms (2 atoms): 30 s on 16 vCPUs (AMD EPYC)."]}